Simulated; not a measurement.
{"formula": "LiBa2GaS4", "space_group": "P2_1/m", "property": "Seebeck coefficient against doping and temperature", "of": {"carriers": "electrons"}, "method": {"name": "Boltzmann equation at a constant relaxation time, on r²SCAN's bands with spin–orbit coupling and without rVV10", "program": "The DFT code and BoltzTraP2 26.3.1", "known_error": "In our only tests with gaps over 1 eV in r²SCAN, on three oxides and TiCoSb, whose gaps reach 2.2 eV, it fell short of all 14 measured coefficients, typically by a third."}, "notes": ["BoltzTraP2 interpolated the bands from 398 k-points that symmetry leaves distinct, and misses further points near the edges by about 1 meV.", "Each mass is that of one parabolic band with as many electrons and the same conductivity or Seebeck coefficient.", "The values without an axis are for grains of all orientations side by side. In so low a symmetry the axes are the conductivity's principal ones, which are found anew at each doping and temperature.", "While one sign of carrier conducts, the coefficient depends on how the relaxation time changes with energy, and not on its length. The second set of values has scattering in proportion to the density of states, which in doped crystals missed measurements by more, nearly always falling short, and sometimes had the wrong sign.", "Doping only moves the Fermi level in the static crystal's bands, which is crude at 10²¹ per cm³. Phonon drag and polarons are left out, and whether the crystal can be so doped or so heated isn't calculated.", "The remaining notes are on the crystal's structure and ground state.", "The gap in r²SCAN+rVV10 is typically 20 to 30% too narrow, by our tests."], "caution": "Some of these results are doubtful; see the notes after them.", "structure": {"cell": {"a": 7.211, "b": 6.952, "c": 8.226, "beta": 106.59}, "sites": [["Li", "2e", 0.2213, 0.25, 0.3055], ["Ba", "2e", 0.745, 0.25, 0.4367], ["Ba", "2e", 0.7599, 0.25, 0.9398], ["Ga", "2e", 0.2234, 0.25, 0.8042], ["S", "2e", 0.3957, 0.25, 0.0847], ["S", "2e", 0.4018, 0.25, 0.6132], ["S", "4f", 0.0116, 0.0011, 0.7471]], "relaxed_in": "r²SCAN+rVV10", "starting_structure": "a calculated one from the Open Quantum Materials Database"}, "values": {"net_doping_per_cm3": [1e+18, 1e+19, 1e+20, 1e+21], "seebeck_coefficient_microvolt_per_K": {"300 K": [-407, -216, -70, null], "600 K": [-498, -302, -128, null], "900 K": [-553, -357, -173, null]}, "seebeck_coefficient_with_scattering_by_density_of_states_microvolt_per_K": {"300 K": [-357, -172, -45, null], "600 K": [-447, -254, -88, null], "900 K": [-498, -302, -122, null]}, "seebeck_coefficient_by_axis_microvolt_per_K": {"best conducting": {"300 K": [-408, -217, -72, null], "600 K": [-501, -305, -132, null], "900 K": [-559, -362, -180, null]}, "second": {"300 K": [-406, -216, -70, null], "600 K": [-498, -302, -128, null], "900 K": [-553, -356, -173, null]}, "third": {"300 K": [-404, -213, -67, null], "600 K": [-492, -296, -119, null], "900 K": [-540, -343, -156, null]}}, "conductivity_over_relaxation_time_1e18_per_ohm_m_s": {"300 K": [0.057, 0.57, 5.5, null], "600 K": [0.056, 0.56, 5.4, null], "900 K": [0.054, 0.54, 5.2, null]}, "conductivity_over_relaxation_time_by_axis_1e18_per_ohm_m_s": {"best conducting": {"300 K": [0.08, 0.8, 7.8, null], "600 K": [0.079, 0.79, 7.8, null], "900 K": [0.078, 0.78, 7.7, null]}, "second": {"300 K": [0.057, 0.56, 5.4, null], "600 K": [0.055, 0.55, 5.3, null], "900 K": [0.053, 0.53, 5.1, null]}, "third": {"300 K": [0.036, 0.35, 3.3, null], "600 K": [0.034, 0.33, 3.1, null], "900 K": [0.031, 0.31, 2.9, null]}}, "fermi_level_above_the_conduction_band_bottom_eV": {"300 K": [-0.06, 0.01, 0.15, null], "600 K": [-0.17, -0.04, 0.13, null], "900 K": [-0.3, -0.12, 0.1, null]}, "conductivity_mass_in_electron_masses": {"300 K": [0.49, 0.49, 0.51, null], "600 K": [0.51, 0.51, 0.52, null], "900 K": [0.52, 0.52, 0.54, null]}, "seebeck_mass_in_electron_masses": {"300 K": [0.51, 0.51, 0.52, null], "600 K": [0.52, 0.52, 0.53, null], "900 K": [0.53, 0.53, 0.54, null]}, "highest_power_factor_over_relaxation_time_1e10_W_per_m_K2_s": {"300 K": 3.1, "600 K": 8.8, "900 K": 18}, "doping_at_that_power_factor_per_cm3": {"300 K": 3e+19, "600 K": 1e+20, "900 K": 8e+20}, "seebeck_coefficient_at_that_power_factor_microvolt_per_K": {"300 K": -132, "600 K": -130, "900 K": -71}, "with_a_coefficient_of_at_least_100_microvolt_per_K": {"highest_power_factor_over_relaxation_time_1e10_W_per_m_K2_s": {"900 K": 17}, "doping_at_that_power_factor_per_cm3": {"900 K": 3e+20}, "seebeck_coefficient_at_that_power_factor_microvolt_per_K": {"900 K": -100}}, "gap_of_these_bands_eV": 2.52}, "ground_state": {"method": "r²SCAN+rVV10", "program": "dft", "energy_above_hull_meV_per_atom": 0, "magnetic_order": "none"}, "notes_on_the_results": {"notes": ["The bands have a gap of 2.52 eV, against a gap of 2.52 eV without spin–orbit coupling.", "Within 0.3 eV of their bottom, the conduction bands have minima at the zone-boundary point k = (0.5, 0, 0) (one valley). Here k is in the reciprocal axes of the conventional cell. Valleys with a barrier of under 15 meV between them count as one.", "A null Seebeck coefficient at one doping is where the Fermi level would lie over 0.5 eV beyond the gap, which wasn't calculated.", "The highest power factor is sought among the dopings of 10¹⁷ to 10²¹ per cm³ that give the coefficient the carriers' own sign, and leave the Fermi level within 0.5 eV of the gap. At 900 K it is still rising at one of those limits. At 900 K its coefficient is under 100 μV/K in size, so the carriers' own conduction of heat would leave a poor thermoelectric."]}, "run_times": {"this_property": ["r²SCAN single point (16 atoms, 24 k-points): 7 s on 4 vCPUs (AMD EPYC).", "r²SCAN single point (16 atoms, 96 k-points): 9 s on 16 vCPUs (AMD EPYC).", "r²SCAN single point with band energies (16 atoms, 24 k-points, bands at 85 k-points): 13 s on 16 vCPUs (AMD EPYC).", "r²SCAN single point with band energies, 2 runs (16 atoms, 24 k-points): 13 s (bands at 10 k-points) and 14 s (bands at 23 k-points) on 4 vCPUs (AMD EPYC).", "r²SCAN+SOC single point with band energies, 3 runs (16 atoms, 24 k-points): from 22 s (bands at 33 k-points) to 1.9 min (bands at 256 k-points) on 16 vCPUs (AMD EPYC), summing to 3.4 min.", "BoltzTraP2, band interpolation and Boltzmann transport (16 atoms, 13 bands, 398 irreducible k-points): 6 s on 4 vCPUs (AMD EPYC).", "BoltzTraP2, band interpolation and search for valleys (16 atoms, 13 bands, 398 irreducible k-points): 3 s on 4 vCPUs (AMD EPYC).", "Together these used 63 vCPU-minutes."]}}